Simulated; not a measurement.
{"formula": "SrIrPtSn2", "space_group": "P4/nmm", "property": "surface energy and work function", "of": {"face": "(0 0 1)", "terminations": ["Sn, with 2 Pt at 1.29 Å beneath it as cut", "Sr, with Ir at 1.36 Å beneath it as cut"]}, "method": {"name": "r²SCAN on a slab", "program": "dft", "known_error": "In our r²SCAN tests, work functions were 0.2 eV too low on average and up to 0.7 (37 faces of 16 crystals), and five elements' mean surface energies within 21% of measurement; compounds' are untested."}, "notes": ["The surface stress is rough: in our test on one face of a metal, it went from 0.8 to 1.9 N/m with the mesh and the thickness.", "The cut breaks 18.1 Sr–Pt (3.45 Å), 18.1 Sr–Sn (3.54 Å) and 4.5 Ir–Sn (2.60 Å) bonds per nm², for the two new faces together.", "The slab's two sides differ, so its energy and stress are their means, and any pair of numbers is in the order of the terminations.", "The slab is bare and stoichiometric. A learned potential (PET-OMat) chose its cut and starting positions, from which r²SCAN relaxed it, with its middle held. A reconstruction may have been missed, and no other thickness was tried.", "The values leave out spin–orbit coupling."], "values": {"mean_surface_energy_J_per_m2": 1.05, "work_function_eV": [4.47, 2.14], "mean_tensile_surface_stress_averaged_over_directions_N_per_m": 1.5, "outer_atoms_move_out_from_slab_middle_A": [{"Sn": -0.01}, {"Sr": -0.21}]}, "structure": {"origin_choice": 2, "cell": {"a": 4.698, "c": 10.368}, "sites": [["Sr", "2c", 0.25, 0.25, 0.2439], ["Ir", "2c", 0.25, 0.25, 0.6249], ["Pt", "2a", 0.75, 0.25, 0], ["Sn", "2b", 0.75, 0.25, 0.5], ["Sn", "2c", 0.25, 0.25, 0.8753]], "relaxed_in": "r²SCAN", "starting_structure": "a calculated one from the Open Quantum Materials Database", "slab": {"atoms": 20, "thickness_A": 20.7, "surface_cell": {"a": 4.7, "b": 4.7, "gamma": 90.0}}}, "ground_state": {"method": "r²SCAN", "program": "dft", "energy_above_hull_meV_per_atom": 20, "magnetic_order": "none"}, "notes_on_the_results": {"notes": ["Another cut of this face gives 1.11 J/m², as the mean of its two sides."]}, "run_times": {"this_property": ["The learned potential PET-OMat, first guess at the structure, which DFT may not use (10 atoms): 8 s on 4 vCPUs (Intel Xeon).", "The learned potential PET-OMat, screening and relaxations of candidate slabs, 3 runs (at most 112 atoms): from 60 s (1 face) to 4.8 min (13 faces) on 16 vCPUs, summing to 7.0 min.", "r²SCAN relaxation in a fixed cell, 5 runs (cell with vacuum): from 37 s (30 atoms, 32 k-points, 5 steps) to 2.5 min (40 atoms, 32 k-points, 5 steps) on 16 vCPUs (Intel Xeon), summing to 6.7 min.", "r²SCAN single point, 9 runs: from 14 s (10 atoms, 1,008 k-points) to 2.9 min (40 atoms, 72 k-points, cell with vacuum) on 16 vCPUs (Intel Xeon), summing to 12 min.", "Together these used 6.9 vCPU-hours.", "These runs were for 5 cuts of its faces together."]}}